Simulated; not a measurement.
{"formula": "Cu4NiSi2S7", "space_group": "P1", "property": "surface energy and band edges", "of": {"face": "(1 -2 1)", "terminations": ["6.5 S (out of 7 S), with Cu4NiSi2 at 0.73 Å beneath it as cut", "0.5 S (out of 7 S), with Cu4NiSi2 at 2.19 Å beneath it as cut"]}, "method": {"name": "r²SCAN on a slab", "program": "dft"}, "notes": ["Those differ slightly, which adds to the error of any difference between the runs, and can by itself fail a check.", "The cut shares one plane's atoms unevenly between the two sides, and a face that ends in a whole plane can have very different values.", "The cut breaks 6.1 Cu–S (2.26 to 2.31 Å), 1.8 Ni–S (2.30 Å) and 1.8 Si–S (2.11 to 2.14 Å) bonds per nm², for the two new faces together.", "The slab's two sides differ, so its energy and stress are their means, and any pair of numbers is in the order of the terminations.", "The slab is bare and stoichiometric. A learned potential (PET-OMat) chose its cut.", "The remaining notes are on the crystal's structure and ground state.", "r²SCAN can choose the wrong magnetic order, or give one to a crystal that really has none."], "caution": "Some of these results are doubtful; see the notes after them.", "values": {"mean_surface_energy_J_per_m2": null, "ionisation_energy_eV": null, "electron_affinity_eV": null}, "structure": {"cell": {"a": 5.259, "b": 6.297, "c": 8.149, "alpha": 97.34, "beta": 91.12, "gamma": 114.22}, "sites": [["Cu", "1a", 0, 0, 0], ["Cu", "1a", 0.13, 0.2935, 0.4271], ["Cu", "1a", 0.4179, 0.8525, 0.2955], ["Cu", "1a", 0.5774, 0.1567, 0.7214], ["Ni", "1a", 0.3073, 0.6054, 0.8704], ["Si", "1a", 0.7184, 0.4239, 0.1436], ["Si", "1a", 0.8825, 0.7225, 0.5755], ["S", "1a", 0.0859, 0.7016, 0.0808], ["S", "1a", 0.2361, 0.0014, 0.507], ["S", "1a", 0.4003, 0.3008, 0.9424], ["S", "1a", 0.5589, 0.5693, 0.3618], ["S", "1a", 0.6937, 0.8561, 0.7685], ["S", "1a", 0.8019, 0.1437, 0.2093], ["S", "1a", 0.9748, 0.4462, 0.6494]], "relaxed_in": "r²SCAN", "starting_structure": "a measured one from the Crystallography Open Database", "slab": {"atoms": 168, "thickness_A": 17.9, "surface_cell": {"a": 9.78, "b": 16.72, "gamma": 88.5}}}, "ground_state": {"method": "r²SCAN", "program": "dft", "energy_above_hull_meV_per_atom": 4, "magnetic_order": "antiferromagnetic"}, "notes_on_the_results": {"notes": ["As cut, the slab seems to have an electric field inside, from a polar cut or from charge that passes between its sides, and it wasn't relaxed. Another termination of this face needn't have one. Such a field tilts a slab's levels, and makes its energy depend on its thickness. So its figures are unreliable, and none is given as a value.", "The remaining notes are on the crystal's structure and ground state.", "The crystal's relaxation began in space group C2 with 14 atoms in the primitive cell, and didn't keep that symmetry.", "The pattern of the opposed spins is in doubt, since the order that was lowest in rougher runs seems to lack a change of structure by which the ground state gained.", "Calculated moments can open a gap as narrow as this crystal's in one that is really a metal, as r²SCAN's do in TaSe₂, though a real gap may also be wider."], "on_the_method": {"known_error": "None applies, since it gives no value."}}, "run_times": {"this_property": ["The learned potential PET-OMat, first guess at the structure, which DFT may not use (28 atoms): 12 s on 4 vCPUs (AMD EPYC).", "The learned potential PET-OMat, screening and relaxations of candidate slabs, 7 runs: from 8 s (at most 96 atoms) to 4.1 min (at most 194 atoms, 8 faces) on 16 vCPUs, summing to 13 min.", "r²SCAN single point, 17 runs (spin-polarised): from 58 s (28 atoms, 75 k-points) to 12 min (168 atoms, 6 k-points, cell with vacuum) on 16 vCPUs (AMD EPYC), summing to 87 min.", "r²SCAN single point, 15 runs (spin-polarised): from 8.7 min (84 atoms, 54 k-points, cell with vacuum) to 54 min (168 atoms, 25 k-points, cell with vacuum) on 32 vCPUs, summing to 5.7 h.", "r²SCAN relaxation in a fixed cell, 9 runs (spin-polarised, cell with vacuum): from 3.3 min (56 atoms, 12 k-points, 7 steps) to 17 min (84 atoms, 24 k-points, 8 steps) on 16 vCPUs, summing to 85 min.", "r²SCAN relaxation in a fixed cell, 6 runs (spin-polarised, cell with vacuum): from 6.5 min (112 atoms, 12 k-points, 5 steps) to 16 min (168 atoms, 9 k-points, 8 steps) on 32 vCPUs (AMD EPYC), summing to 66 min.", "HSE06 single point with band energies (28 atoms, 24 k-points, bands at 2 k-points, spin-polarised): 2.1 min on 32 vCPUs (AMD EPYC).", "r²SCAN single point with band energies, 2 runs (28 atoms, bands at 1 k-point, spin-polarised): 27 s (24 k-points) and 48 s (45 k-points) on 16 vCPUs (AMD EPYC).", "r²SCAN single point with band energies (168 atoms, 24 k-points, bands at 14 k-points, spin-polarised, cell with vacuum): 39 min on 32 vCPUs (Intel Xeon).", "HSE06 single point, 2 runs (56 atoms, 12 k-points, spin-polarised, cell with vacuum): 4.0 to 6.8 h each on 32 vCPUs.", "r²SCAN single point, 3 runs (spin-polarised, cell with vacuum): from 49 min (84 atoms, 54 k-points) to 5.0 h (168 atoms, 24 k-points) on 32 vCPUs, summing to 6.8 h.", "HSE06 single point, with its SCF unconverged, 3 runs (112 atoms, spin-polarised, cell with vacuum): from 65 min (4 k-points) to 2.0 h (6 k-points) on 32 vCPUs (Intel Xeon), summing to 4.8 h.", "HSE06 single point, out of memory, 3 runs (112 atoms, spin-polarised, cell with vacuum): from 24 s (4 k-points) to 82 s (6 k-points) on 16 vCPUs (AMD EPYC), summing to 2.3 min.", "Together these used 1005 vCPU-hours.", "These runs were for 7 cuts of its faces together."]}}